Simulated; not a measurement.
{"formula": "Ca2Mg3Ag2", "space_group": "C2/m", "property": "Bader charges", "method": {"name": "r²SCAN, with Bader's analysis of the density", "program": "our DFT code", "known_error": "In our tests on over 100 crystals, our DFT code's and VASP's mean charges of an element differed by 0.01 e in the median, and by about 0.3 e at most, in perchlorates, where our DFT code's match a calculation with all the electrons."}, "notes": ["Sites are numbered by element in the order of the structure's list, and are given only where an element's atoms differ by 0.05 e or more.", "A Bader charge is not an oxidation state: in a salt it's usually smaller, and in an alloy it also counts how the atoms share the space.", "Our own script averages the atoms' charges, and gives any maximum of the density on a bond between two like atoms of a non-metal or metalloid to those atoms.", "Electrons between the atoms, as in an electride, count as an atom's unless the density has a maximum there."], "structure": {"cell": {"a": 10.815, "b": 4.512, "c": 7.769, "beta": 114}, "sites": [["Ca", "4i", 0.3587, 0, 0.2182], ["Mg", "2a", 0, 0, 0], ["Mg", "4i", 0.1358, 0, 0.4391], ["Ag", "4i", 0.3589, 0, 0.7967]], "relaxed_in": "r²SCAN", "starting_structure": "a calculated one from the Alexandria database"}, "values": {"mean_charges_e": {"Ca": 1.32, "Mg": 0.91, "Ag": -2.69}, "charges_of_unlike_sites_e": {"Mg1": 1.16, "Mg2": 0.78}, "mean_basin_volumes_Å3": {"Ca": 16.5, "Mg": 15.3, "Ag": 47.1}}, "ground_state": {"method": "r²SCAN", "program": "our DFT code", "energy_above_hull_meV_per_atom": 3, "magnetic_order": "none"}, "run_times": {"this_property": ["Our DFT code, r²SCAN single point with Bader charges (7 atoms, 525 k-points): 10 s on 16 vCPUs (AMD EPYC)."]}}